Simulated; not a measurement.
{"material": "amorphous Zr₅₈Hf₂₇La₁₅ oxynitride with 28% N", "nominal_atomic_percent": {"Hf": 10.04, "La": 5.58, "N": 17.59, "O": 45.22, "Zr": 21.57}, "how_its_cells_were_made": "The learned potential PET-MAD-S 1.6 cooled 6 melts of about 100 atoms (starting temperature 4200 to 4500 K) at 91 to 290 K/ps, with its pressure corrected to DFT's, to 45% of their starting temperature, and then to 300 K in a few ps. VASP, in r²SCAN+rVV10 without spin, then relaxed each glass's atoms and volume at 0 K. Springs kept the hot anions from pairing. So fast a quench leaves more disorder than a real glass has, and the composition may really crystallise or unmix.", "cell": "Number 5 of 6. One cell's values scatter about the glass's.", "atoms_in_the_cell": {"Hf": 10, "La": 6, "N": 18, "O": 46, "Zr": 22}, "structure": {"method": "A learned potential's quench, last relaxed in r²SCAN+rVV10 by our DFT code.", "cubic_cell_side_angstrom": 11.104, "positions_angstrom": {"Hf": [[3.83, 4.69, 4.92], [5.34, 6.28, 7.33], [6.98, 3.35, 10.25], [2.76, 7.91, 8.21], [3.11, 5.63, 1.9], [9.86, 9.19, 4.63], [7.77, 8.25, 1.58], [2.8, 10.1, 3.31], [1.82, 2.87, 7.56], [10.66, 10.9, 1.54]], "La": [[7.86, 5.23, 4.96], [8.24, 0.7, 6.36], [9.43, 3.11, 1.72], [4.17, 0.26, 8.95], [2.21, 2.08, 1.45], [5.51, 8.12, 4.23]], "N": [[1.09, 0.09, 2.84], [3.16, 9.76, 7.46], [9.75, 5.0, 6.3], [7.97, 4.55, 0.57], [10.49, 5.32, 8.95], [0.14, 1.37, 0.39], [5.62, 4.79, 5.97], [3.7, 6.83, 6.15], [4.62, 4.63, 2.94], [4.13, 6.46, 9.13], [6.37, 9.57, 2.25], [6.58, 1.27, 1.76], [2.57, 4.4, 0.34], [10.46, 10.85, 5.62], [6.92, 7.01, 0.18], [9.17, 7.65, 8.88], [4.01, 0.91, 3.01], [1.2, 7.5, 9.74]], "O": [[1.41, 6.71, 1.28], [6.0, 10.24, 10.48], [9.62, 7.48, 0.71], [1.06, 8.17, 7.04], [6.78, 7.23, 6.09], [9.5, 0.97, 2.92], [9.21, 9.51, 2.6], [7.9, 9.81, 4.92], [1.65, 9.45, 4.92], [0.2, 2.9, 8.83], [11.08, 7.71, 3.74], [3.78, 2.73, 8.19], [11.04, 2.67, 6.16], [10.03, 5.08, 3.39], [1.68, 0.93, 8.3], [4.4, 9.98, 4.68], [10.57, 5.05, 0.53], [6.26, 7.83, 8.49], [0.59, 9.37, 0.61], [9.44, 7.89, 6.1], [8.15, 4.42, 9.05], [3.82, 1.13, 0.02], [3.55, 8.97, 9.95], [2.06, 5.52, 3.75], [2.25, 3.75, 5.79], [4.59, 2.73, 5.09], [4.1, 7.03, 0.83], [9.21, 1.37, 8.49], [8.34, 1.96, 10.89], [0.01, 10.16, 8.7], [3.33, 9.81, 1.4], [2.09, 4.6, 8.68], [6.68, 1.2, 4.45], [3.19, 7.95, 3.35], [6.35, 1.71, 9.16], [7.75, 3.02, 6.67], [5.38, 4.13, 0.14], [7.71, 10.3, 8.08], [0.54, 2.91, 3.4], [2.16, 0.88, 5.62], [0.95, 5.98, 6.0], [5.45, 0.9, 6.86], [5.73, 4.4, 8.6], [7.26, 3.89, 3.06], [7.34, 6.85, 2.94], [9.27, 10.34, 10.87]], "Zr": [[0.39, 1.16, 4.47], [5.75, 3.01, 7.07], [10.51, 8.79, 10.01], [1.97, 7.44, 4.99], [5.05, 11.1, 1.22], [5.33, 7.85, 10.29], [3.91, 4.43, 9.68], [7.69, 0.29, 9.88], [7.9, 8.42, 7.46], [6.44, 5.32, 1.55], [1.33, 10.32, 6.91], [1.0, 5.44, 10.28], [7.6, 11.07, 3.08], [0.31, 4.39, 4.94], [10.72, 6.53, 2.17], [2.34, 8.36, 0.37], [4.2, 0.74, 5.32], [10.63, 6.63, 7.35], [5.68, 2.49, 3.17], [10.97, 1.04, 9.48], [9.6, 3.63, 7.82], [8.94, 5.87, 10.34]]}}, "density": {"method": "The volume that VASP's r²SCAN+rVV10 gave after the learned potential's quench.", "known_error": "It was 4% from the measured density (root mean square) in 45 oxide glasses and dense films.", "g_per_cm3": 6.81}, "thermal_conductivity": {"method": "Calculated by the harmonic theory of Allen and Feldman, in r²SCAN+rVV10 without spin, by our plane-wave PAW DFT code. That relaxed the cell's atoms again at its volume, to 0.003 eV/Å, and found its force constants by perturbation theory, at 500 eV and Γ. They were interpolated to 4×4×4 wavevectors, with the long-ranged forces of the Born charges. A mode's diffusivity sums its couplings to the others by the heat flux, and we gave that sum's delta function a Gaussian's standard deviation of 1.1 meV, which is four spacings of the lower half of the modes. The modes have Bose–Einstein statistics, and the structure is frozen at every temperature. Anharmonicity, the long free paths of sound waves, any electrons' heat and a film's interfaces are left out.", "known_error": "It usually reads low, and it failed its check on films. For about 55 bulk oxide glasses at room temperature, it gave a median 0.8 of the measured value, and 0.65 to 1.1 for eight in ten. About a quarter of those were measured as diffusivities, which we multiplied by our own heat capacities. For 19 oxide and nitride films the median was 0.8 too, but that range was 0.5 to 1.6, and it predicted the changes between one laboratory's films no better than assuming none. In–Zn and In–Ga–Zn oxides read 0.45 to 0.75, and no oxide of Hf or Zr could be checked. Other temperatures are nearly unchecked, and the cold values can be much lower still, as Si₃N₄'s was at 100 K.", "at_300_k_w_per_m_k": 0.832, "along_x_y_and_z_at_300_k_w_per_m_k": [0.838, 0.846, 0.812], "by_temperature_w_per_m_k": {"100 K": 0.421, "150 K": 0.58, "200 K": 0.695, "250 K": 0.776, "300 K": 0.832, "400 K": 0.902, "500 K": 0.939, "600 K": 0.962}}, "dielectric_response": {"method": "Perturbation theory in r²SCAN+rVV10 by our DFT code, on a shifted 2×2×2 mesh, with the ions' part from the harmonic modes at Γ. One soft mode can dominate that part in a cell.", "known_error": "These weren't themselves checked against measurements. In 356 oxide cells both constants were a median 2% above those of a method in VASP, whose static constant erred by about 25% against measured oxides. That one was 1.6 to 1.8 times too high for five of nine films with much La or Zr, and only 0.4 to 0.6 of the four highest measured constants, those of Nb₂O₅, SrTa₂O₆, LaLuO₃ and a bismuth borate.", "electronic_dielectric_constant": 5.42, "static_dielectric_constant": 25.8, "mean_born_charges_e": {"Hf": 4.64, "La": 4.35, "N": -3.28, "O": -2.68, "Zr": 4.98}}, "notes_on_the_results": {"remarks": ["1 of the 6 melts showed Bragg peaks at first, and ended amorphous only when cooled again, faster."]}, "run_times": ["r²SCAN+rVV10 relaxation, perturbation theory with a field and Allen–Feldman sums in our DFT code (102 atoms): 1,385 s on 16 vCPUs (AMD EPYC)."]}